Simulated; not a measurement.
{"what": "the F 1s, Si 2p and O 1s XPS lines at a defect", "defect": "a dangling bond on Si, backed by three Si (a model of the Pb1 centre)", "passivant": "F", "place": "0.7 Å into the Si from interface 2, Si(001) under SiO₂", "stack": "SiO₂ on Si(001)", "series": ["XPS lines: one dangling bond's passivants (at H136, a dangling bond on Si, backed by three Si (a model of the Pb1 centre)) in a stack of SiO₂ on Si(001), by the passivant", "XPS lines: F on the dangling bonds in a stack of SiO₂ on Si(001)"], "model": "The clean cell has 258 atoms and is 12.2 × 12.2 Å in the plane. It repeats 18 Å of Si and 12 Å of amorphous SiO₂, with no vacuum. In the plane the Si has r²SCAN's lattice constant (a = 5.444 Å). The film is one small, fully bonded network of about 2.3 g/cm³, which stands in for the glass. The channel's atoms with one, two and three bonds to O number 2, 6 and 2 at interface 1, and 4, 5 and 2 at interface 2. The cell is one of 48 networks that were annealed by switching bonds under a model of springs, with six H atoms on chosen sorts of site. The learned potential PET-MAD relaxed the lowest, and r²SCAN chose among eight for a low energy, a clean gap, a small field in the channel and a usual density. The cell was aged until 47 anneals and pushes with PET-MAD proposed nothing that r²SCAN put 0.01 eV lower. r²SCAN then relaxed its atoms and its period. A real interface has many local structures, and this is only one.", "method": "XPS binding energies by ΔSCF in VASP 6.6.1, with plane waves to 420 eV and PAW potentials, in the screened hybrid HSE06, the meta-GGA r²SCAN and the GGA PBEsol, each self-consistent. A binding energy is the total energy with one core electron taken from one atom, less the ground state's, with the atoms held. The valence electrons relax about the hole. The hole is spherical and has no spin, and the other core electrons are frozen, so there are no multiplets, spin–orbit splittings, satellites or widths. The structures were relaxed beforehand in our DFT code's HSE06. The runs have the one k-point (¼, ¼, ¼). The electron leaves the cell, and the hole's periodic images are removed by this study's own solution of Komsa and Pasquarello's model, with the layers' calculated optical permittivities. That leaves a lone hole at its nearest interface, with the thick layer on each side going on for ever, and with any layer of under 8.5 Å between them as it is. No layer has free carriers. The defect has the lowest form that a search found near its site, from starts that were built by rule or proposed by learned potentials. It's named as it was built, and its bonds show what it became. Only a few of the added and near atoms have a hole. Most near ones were picked for a bond to an added atom or for the largest change of their potential in our DFT code, so they aren't typical. Each charge has the spin that a search for lower electronic states found in our DFT code, and keeps it with the hole. Of the charges that stayed at the defect, those given are up to three that HSE06 has lowest as the Fermi level crosses the gap of Si, with the one at its top, and the neutral one of a bare O vacancy. None under −4 was tried, and those over +4 only for some impurities and added protons. The defect's own images are removed by that model too, with static permittivities, and its cell is lined up with the clean stack at the far atoms. The PAW files are F, H, O and Si_GW. VASP's warning from BRMIX comes once, as a charged cell's run starts from neutral atoms' densities, and is harmless there. Where mixing didn't settle, a run went on by direct minimisation, and any error from FEXCP is that first try's.", "known_errors": "Against measurements, this study's HSE06 values (r²SCAN's at metals) were off on average by 0.32 eV (28.4%) in 55 shifts of atoms at interfaces or defects (with the right sign in 50 of the 51 of 0.3 eV or more), 0.33 eV (12.1%) in 16 shifts between layers (with the right sign in 16 of the 16 of 0.3 eV or more) and 0.42 eV (42% of a typical shift of 1 eV) in 38 lines counted from another element's or from a metal's Fermi level. Our marks are 25% with nine right signs in ten for each of the first two groups, and 0.5 eV for the third. By those, the first misses. Without GeO₂'s values, whose miss led us to change Ge's PAW file, the first group was 0.29 eV (26.6%) off, and the first misses. 49 more measured values have no calculated one. A measured peak's assignment to a bonding is itself often inferred, and some were measured on another shell, as Ga's and Ge's 3d. Of the shifts in the first two groups, Si's 36 were 0.20 eV (10.8%) off; O's 12 were 0.50 eV (32.1%) off. As a test of the frozen core, HSE06's shifts between gas molecules were set against all-electron ΔSCF in PySCF: F 1s was, on average over 9 shifts, 0.05 eV (3%) off, mostly too large; Si 2p was, on average over 5 shifts, 0.26 eV (12%) too large; O 1s was, on average over 15 shifts, 0.02 eV (1%) off. In r²SCAN, a cell of twice the area moved six shifts in three clean stacks by up to 0.04 eV (4% of a shift of 1 eV), and a 4 × 4 mesh of k-points by up to 0.01. A shift between two layers includes this model's interface dipole. Its error can only be judged from the band offsets, which have the functional's own error too. In our DFT code's HSE06 its barrier for holes from Si into amorphous SiO₂, as a mean over its interfaces, is 0.74 eV (17%) under the median of 4 laboratories' measurements. Over this study's defects the size checks average 0.02, 0.03 and 0.07 eV at charges 0, ±1 and ±2 (about 9, 3 and 6% of the initial-state changes), though far-reaching forms have none. At ±3 and ±4, where few have one, the correction for the defect's images averages 0.4 eV (25%). No higher charge has one, so those are the least sure. ", "conventions": "A shift is positive where the binding energy is higher, and counts from a layer's mean line in the clean stack: Si 2p from that of the Si and O 1s from that of the amorphous SiO₂. A mean line is that of the layer's regular inner atoms, with their mean initial state and the mean screening of up to three of them. A shift's initial-state part is that of the core's Kohn–Sham level in the ground state, and its final-state part is the rest, which comes from how the hole is screened. Each binding energy is calculated as a difference from the same line in a gas, and put on an absolute scale by the measured F 1s at 694.23 eV in HF (as given in Huang, J. Chem. Theory Comput., 20, 7990, 2024), Si 2p at 107.3 eV in SiH₄ (as given in Ozaki, arXiv:1607.05544, 2016) and O 1s at 539.9 eV in H₂O (as given in Huang, J. Chem. Theory Comput., 20, 7990, 2024). A shift uses no measured value. The valence edge of Si is its bulk's, at the layer's middle in the clean stack, in each functional's own bands, and a crystal's includes spin–orbit coupling. Its distance from this cell's last filled level is our DFT code's, with r²SCAN's for PBEsol. A measurement from the Fermi level is higher by that level's height over the edge. An IAO charge is an atom's charge in our DFT code's intrinsic atomic orbitals, in HSE06, without the hole. Atoms keep their numbers in the clean stack. A depth counts from the plane that divides two layers, which an interface's own atoms can lie on either side of. Both interfaces are Si(001) under SiO₂. Added atoms follow the last. A change is an atom's binding energy with the defect, less its own in the clean stack. Places in Å count from the defect's centre, with z across the layers.", "mean_lines_of_the_clean_stack": [{"line": "Si 2p", "layer": "Si", "inner_atoms": 90, "of_which_a_hole_counts_in_the_mean": 1, "shift_eV": "the zero", "Si 2p binding energy from the valence edge of Si, eV": {"HSE06": 99.15, "r²SCAN": 99.29, "PBEsol": 99.62}, "standard_deviation_of_their_initial_state_shifts_in_PBEsol_eV": 0.07, "slope_of_the_layer's_initial_state_shifts_along_z_in_PBEsol_eV_per_nm": 0.03, "part of the line that is screening by the other layers, in the continuum model, eV": 0.02}, {"line": "Si 2p", "layer": "amorphous SiO₂", "inner_atoms": 23, "of_which_a_hole_counts_in_the_mean": 3, "shift_eV": {"HSE06": 4.09, "r²SCAN": 4.21, "PBEsol": 3.82}, "Si 2p binding energy from the valence edge of Si, eV": {"HSE06": 103.24, "r²SCAN": 103.5, "PBEsol": 103.43}, "standard_deviation_of_their_initial_state_shifts_in_PBEsol_eV": 0.13, "slope_of_the_layer's_initial_state_shifts_along_z_in_PBEsol_eV_per_nm": 0.11, "part of the line that is screening by the other layers, in the continuum model, eV": -0.22}, {"line": "O 1s", "layer": "amorphous SiO₂", "inner_atoms": 42, "of_which_a_hole_counts_in_the_mean": 3, "shift_eV": "the zero", "O 1s binding energy from the valence edge of Si, eV": {"HSE06": 532.3, "r²SCAN": 532.63, "PBEsol": 532.79}, "standard_deviation_of_their_initial_state_shifts_in_PBEsol_eV": 0.1, "slope_of_the_layer's_initial_state_shifts_along_z_in_PBEsol_eV_per_nm": 0.11, "part of the line that is screening by the other layers, in the continuum model, eV": -0.22}], "the_same_atoms_in_the_clean_stack": [{"atom": "Si7", "place": "0.7 Å into the Si from interface 2", "bonds_angstrom": {"H136": 1.486, "Si17": 2.349, "Si16": 2.367, "Si8": 2.403}, "iao_charge": -0.01, "Si 2p shift, eV": {"HSE06": 0.21, "r²SCAN": 0.23, "PBEsol": 0.16}, "parts_of_PBEsol's_shift_eV": {"initial_state": -0.18, "final_state": 0.34}}, {"atom": "O215", "place": "2.9 Å into the amorphous SiO₂ from interface 2", "bonds_angstrom": {"Si143": 1.62, "Si163": 1.622}, "bond_angles_degrees": [131], "iao_charge": -0.93, "O 1s shift, eV": {"HSE06": -0.19, "r²SCAN": -0.21, "PBEsol": -0.2}, "parts_of_PBEsol's_shift_eV": {"initial_state": 0.0, "final_state": -0.2}}], "with_the_defect": [{"charge": "0", "net_spin_moment_mu_B": 0, "Fermi levels at which our DFT code's HSE06 has it lowest of the charges that stayed at the defect, in eV over the valence edge of Si where that layer comes nearest, in a gap of 1.13 eV": [0.0, 1.13], "place": "at interface 2", "new_bonds_angstrom": {"Si7–F259": 1.61}, "atoms_with_a_hole": [{"atom": "F259", "which": "added", "place": "0.6 Å into the amorphous SiO₂ from interface 2", "bonds_angstrom": {"Si7": 1.609}, "iao_charge": -0.54, "F 1s binding energy from the valence edge of Si, eV": {"HSE06": 684.97, "r²SCAN": 685.32, "PBEsol": 685.41}}, {"atom": "Si7", "which": "bonded to the added F", "place": "0.7 Å into the Si from interface 2", "bonds_angstrom": {"F259": 1.609, "Si17": 2.344, "Si16": 2.364, "Si8": 2.419}, "iao_charge": 0.54, "Si 2p shift, eV": {"HSE06": 1.24, "r²SCAN": 1.24, "PBEsol": 1.1}, "parts_of_PBEsol's_shift_eV": {"initial_state": 0.65, "final_state": 0.45}, "change_eV": {"HSE06": 1.03, "r²SCAN": 1.01, "PBEsol": 0.93}, "parts_of_PBEsol's_change_eV": {"initial_state": 0.82, "final_state": 0.11}}, {"atom": "O215", "which": "3.7 Å from the defect's centre", "place": "2.9 Å into the amorphous SiO₂ from interface 2", "bonds_angstrom": {"Si143": 1.617, "Si163": 1.618}, "bond_angles_degrees": [131], "iao_charge": -0.92, "O 1s shift, eV": {"HSE06": -0.29, "r²SCAN": -0.29, "PBEsol": -0.28}, "parts_of_PBEsol's_shift_eV": {"initial_state": -0.11, "final_state": -0.17}, "change_eV": {"HSE06": -0.09, "r²SCAN": -0.08, "PBEsol": -0.08}, "parts_of_PBEsol's_change_eV": {"initial_state": -0.11, "final_state": 0.03}}], "near_atoms_angstrom": {"F259": [-0.45, -0.11, -0.66], "Si7": [0.45, 0.11, 0.66], "Si17": [-0.56, 1.79, 1.93], "Si16": [0.53, -1.89, 1.93], "Si8": [2.7, 0.79, 0.09], "O191": [1.11, 0.17, -3.07], "O209": [1.8, -2.11, -1.81], "O205": [0.93, 2.62, -2.09], "O235": [2.95, 1.12, -1.48], "Si160": [1.92, 1.5, -2.67], "O204": [-3.37, -1.22, -1.01], "O215": [-1.57, -1.64, -2.98], "O135": [3.76, -0.35, 0.47], "Si170": [1.7, -1.33, -3.22], "O134": [3.19, 2.03, 0.98], "Si143": [-3.05, -1.12, -2.59], "Si27": [2.37, -1.37, 3.31], "Si28": [1.15, 2.4, 3.42], "O240": [-3.06, 0.4, -3.12]}, "PBEsol's initial-state changes of the near atoms' lines, with no hole, eV": {"Si7 2p": 0.82, "Si17 2p": -0.05, "Si16 2p": -0.04, "Si8 2p": -0.01, "O191 1s": -0.08, "O209 1s": -0.02, "O205 1s": -0.02, "O235 1s": 0.01, "Si160 2p": -0.02, "O204 1s": -0.08, "O215 1s": -0.11, "O135 1s": 0.0, "Si170 2p": -0.04, "O134 1s": 0.02, "Si143 2p": -0.06, "Si27 2p": 0.03, "Si28 2p": 0.03, "O240 1s": -0.07}}], "agreement_of_the_functionals_on_the_changes": {"margin": 0.1, "all methods": {"on_each_atom's_sign": {"agree": 1, "disagree": 0, "too_close_to_tell": 1}, "on_each_pair's_order": {"agree": 1, "disagree": 0}}, "r²SCAN against HSE06": {"on_each_atom's_sign": {"agree": 1, "disagree": 0, "too_close_to_tell": 1}, "on_each_pair's_order": {"agree": 1, "disagree": 0}, "mean_difference": -0.005, "mean_absolute_difference_as_percent_of_the_mean_size": 2.7, "mean_absolute_difference_in_changes_between_atoms_as_percent_of_their_mean_size": 2.7}, "PBEsol against HSE06": {"on_each_atom's_sign": {"agree": 1, "disagree": 0, "too_close_to_tell": 1}, "on_each_pair's_order": {"agree": 1, "disagree": 0}, "mean_difference": -0.045, "mean_absolute_difference_as_percent_of_the_mean_size": 9.8, "mean_absolute_difference_in_changes_between_atoms_as_percent_of_their_mean_size": 9.8}}, "median minutes for one hole on 32 CPUs, with each functional starting from the last one's orbitals": {"PBEsol": 4.8, "r²SCAN": 6.0, "HSE06": 21.8}, "run_times": ["single points of the ground state in VASP, in PBEsol, then r²SCAN, then HSE06, 2 runs (258 atoms): 1,792 to 2,171 s each on 32 vCPUs (Intel Xeon).", "single points with a core hole in VASP, in PBEsol, then r²SCAN, then HSE06, 12 runs (258 atoms): 1,548 to 2,900 s each on 32 vCPUs (AMD EPYC, Intel Xeon)."]}